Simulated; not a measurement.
{"formula": "CsSm(CO3)2", "space_group": "C2/c", "property": "point defect", "of": {"defect": "interstitial Cs"}, "method": {"name": "r²SCAN supercell at one k-point, searched from several starting structures in PBEsol, corrected for its size, and set against HSE06's band edges", "program": "VASP 6.6.1, with our DFT code for the band edges and the permittivity, and pydefect 0.10.1 for the correction"}, "notes": ["Charges from +1 to −1 were calculated, in a supercell of 80 atoms whose images lie 9.5 Å apart. There, at one mean-value k-point, away from Γ, VASP relaxed seven defect structures with PBEsol, and then, with r²SCAN, the best at each charge that the defect held. A relaxation stops, often at its first step in the second functional, once it is predicted to gain under 4 meV more in the first or 8 meV in the second, and that gain is counted. One that runs out of steps may have up to 50 meV left. The size correction (after Kumagai and Oba) uses a static permittivity of 7.7 to 8.0 by axis.", "Aligned by the mean electrostatic potential, HSE06's valence-band top lies 0.86 eV below r²SCAN's, and its conduction-band bottom 0.42 eV above r²SCAN's, whose gap is 4.76 eV with the supercell's settings. The 4f electrons of Sm are held in the core, so any band edge, level or trapping that they would bring is left out. Unless it is said below, a deep level stays put while those edges move, so its depth changes by that edge's shift.", "Only its likeliest places were calculated, so a lower one may have been missed. Only the nearest neighbours are listed, so longer bonds may be left out. HSE06 often makes so wide a gap too narrow, by a few tenths of an eV or, in the widest, by over 2 eV, so levels may lie further from one edge or both than is given, and one just inside the true gap may be missed. The edges' error also passes into the formation energies of charged states, and of those with a shallow or localised carrier.", "The remaining notes are on the crystal's structure and ground state.", "Sm is calculated as trivalent, with its 4f electrons held in the core, so their moment and levels are left out. Its PAW file is pslibrary's, regenerated with an added f projector that was set by agreement with VASP.", "Sm's empty 4f level may really lie below the conduction band, and narrow the gap.", "The gap in r²SCAN is usually too narrow, unless a real 4f level lies inside it."], "caution": "Some of these results are doubtful; see the notes after them.", "values": {"host_band_gap_eV": 6.05, "stable_charges": [1, 0], "further_charges_may_be_stable": true, "transition_levels": [{"charges": "+1/0", "above_valence_band_eV": null, "below_conduction_band_eV": null}], "formation_energy_with_fermi_level_at_valence_band_top_eV": {"+1": -0.23, "0": null}, "formation_energy_with_fermi_level_in_mid_gap_eV": 2.79, "growth_for_these_energies": {"favours_the_defect": "most", "chemical_potentials_from_elements_at_0_K_eV": {"Cs": -1.72}, "in_equilibrium_with": ["elemental C", "solid Cs₂CO₃ from the Materials Project", "solid Sm₂O₂(CO₃) (structure by analogy)"]}, "opposite_growth": {"chemical_potentials_from_elements_at_0_K_eV": {"Cs": -3.31}, "in_equilibrium_with": ["O₂ gas at 1000 K and 1 bar", "solid Sm₂(CO₃)₃ (structure by analogy)", "solid CO₂ from the Materials Project"], "adds_to_formation_energy_eV": 1.59}, "unpaired_electrons": {"+1": 0, "0": 1}}, "structure": {"cell": {"a": 9.132, "b": 9.396, "c": 7.411, "beta": 111.13}, "sites": [["Cs", "4e", 0, 0.1, 0.25], ["Sm", "4e", 0, 0.5951, 0.25], ["C", "8f", 0.2207, 0.3739, 0.2401], ["O", "8f", 0.0855, 0.3811, 0.0971], ["O", "8f", 0.1779, 0.2202, 0.753], ["O", "8f", 0.2438, 0.4671, 0.3742]], "relaxed_in": "r²SCAN", "starting_structure": "a calculated one from the Alexandria database"}, "ground_state": {"method": "r²SCAN", "program": "our DFT code", "energy_above_hull_meV_per_atom": 13, "magnetic_order_without_4f_moments": "none"}, "notes_on_the_results": {"notes": ["It isn't known whether the defect can turn negative.", "At a charge of +1, it has 7 O at 2.73 to 3.21 Å, 3 C at 3.07 to 3.19 Å and 2 Cs at 3.25 to 3.33 Å, and one Cs atom has moved 1.5 Å away from it. At a charge of 0 the defect has the localised electron. 38% of its orbital is on one C, with 50% in all on three O nearby. The C's 3 bonds to O, of 1.27 to 1.31 Å, lengthen by between 0.07 and 0.10 Å. The C moves 0.30 Å out of the plane of those three. Farther out, one Cs at 4.31 Å moves most, by 0.73 Å inwards.", "From its element at 0 K, whatever else that would form, it costs 1.72 eV less.", "The following capture's numbers are only for information, and aren't settled, since the energy of one of its two charges isn't. At a charge of 0 the defect can capture a hole from the valence-band top, which frees 4.59 eV. The atoms then move, by 14.4 amu^½ Å in mass-weighted distance, and give 2.33 eV to phonons, so the emission peaks at 2.26 eV. Of that relaxation, 0.39 eV is the correction for the cell's size, mostly for the ions' polarisation beyond it. The motion and its forces are only those within the cell. By the forces that set off that motion, the phonons' mean energy is 101 meV, and so the Huang–Rhys factor is 23. That makes the band 1.14 eV wide at half its height in the cold, and 1.16 eV at 300 K. The two states' parabolas cross 0.55 eV up, which is the classical barrier to capture without light. Any error in HSE06's gap passes into these energies.", "At a charge of 0 the electron is loosely trapped. In our tests such ones came out up to 1.1 eV deeper than in HSE06, so that charge's energy and levels aren't settled.", "These numbers aren't settled, and are only for information. With the Fermi level at the valence-band top, the formation energy came out at 4.37 eV at a charge of 0. A localised carrier's energy is from an orbital of the distorted cell without it, and moves with its band edge from r²SCAN to HSE06. Counted from the valence-band top, the runs put the level (+1/0) at 4.59 eV.", "O₂ is taken as no richer than at 1000 K and 1 bar, and all else is at 0 K. With the Fermi level less than 0.23 eV above the valence-band top its energy is below zero, so it would form until it had pushed the Fermi level back.", "The remaining notes are on the crystal's structure and ground state.", "The crystal lies 13 meV per atom above another structure of this formula, one built by analogy with a form of CsPrC₂O₆, in space group P-1."], "on_the_method": {"known_error": "This sort of defect wasn't checked systematically, but donors' levels deeper than 0.1 eV were 0.4 eV from measured ones on average, and anion vacancies' 0.6 eV; formation energies were 0.5 eV off for Schottky and Frenkel pairs, nearly all in halides, and a like calculation of neutral oxygen vacancies was 0.8 eV off."}}, "run_times": {"this_property": ["Our DFT code, r²SCAN single point (20 atoms, 36 k-points): 16 s on 4 vCPUs (Intel Xeon).", "Our DFT code, HSE06 single point with band energies (20 atoms, 18 k-points, bands at 1 k-point): 37 s on 16 vCPUs (AMD EPYC).", "Our DFT code, r²SCAN single point with band energies (20 atoms, 63 k-points, bands at 4 k-points): 33 s on 4 vCPUs (Intel Xeon).", "Our DFT code, r²SCAN DFPT Γ-point phonons, permittivity and Born charges with their ground state (20 atoms, 36 k-points): 3.6 min on 16 vCPUs (AMD EPYC).", "pydefect, finite-size charge corrections, 16 runs: 2 to 4 s each on 4 vCPUs, summing to 46 s.", "Its runs, timed or not, include those on the perfect crystal, and any on an element, but not those behind its hull of competing phases."]}}